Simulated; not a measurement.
{"formula": "Ag5SbS4", "space_group": "Cmc2_1", "property": "point defect", "of": {"defect": "Yb on Ag's site", "site_is_one_of": [["Ag", "4a", 0, 0.1426, 0], ["Ag", "8b", 0.1927, 0.0592, 0.3485], ["Ag", "8b", 0.1845, 0.3776, 0.161]]}, "method": {"name": "r²SCAN supercell at one k-point, searched from several starting structures in PBEsol, corrected for its size, and set against HSE06's band edges", "program": "VASP 6.6.1, with our DFT code for the band edges and the permittivity, and pydefect 0.10.1 for the correction", "known_error": "Levels of a 4f shell weren't checked against measurement, but in r²SCAN Eu's lay 1.1 and 2.9 eV nearer the valence band, in two crystals, than an empirical model of spectra puts them; formation energies were 0.5 eV off for Schottky and Frenkel pairs, nearly all in halides, and a like calculation of neutral oxygen vacancies was 0.8 eV off."}, "notes": ["The band edges are HSE06's, by our DFT code, 1.6 eV apart. Aligned by the mean electrostatic potential, HSE06's valence-band top lies 0.45 eV below r²SCAN's, and its conduction-band bottom 0.11 eV above r²SCAN's, whose gap is 1.00 eV with the supercell's settings. These values leave out spin–orbit coupling, which narrows the ground state's gap by 0.03 eV. Unless it is said below, a deep level stays put while those edges move, so its depth changes by that edge's shift.", "Only the nearest neighbours are listed, so longer bonds may be left out.", "The remaining notes are on the crystal's structure and ground state.", "r²SCAN puts Cu's and Ag's filled d levels too high, so such a compound's gap is typically 0.6 to 1.1 eV too narrow, and can close."], "caution": "Some of these results are doubtful; see the notes after them.", "values": {"stable_charges": null, "transition_levels": null, "formation_energy_with_fermi_level_at_valence_band_top_eV": null, "formation_energy_with_fermi_level_in_mid_gap_eV": null}, "structure": {"cell": {"a": 7.79, "b": 12.387, "c": 8.811}, "sites": [["Ag", "4a", 0, 0.1426, 0], ["Ag", "8b", 0.1927, 0.0592, 0.3485], ["Ag", "8b", 0.1845, 0.3776, 0.161], ["Sb", "4a", 0, 0.3267, 0.5645], ["S", "4a", 0, 0.0254, 0.6522], ["S", "4a", 0, 0.4843, 0.9713], ["S", "8b", 0.2318, 0.2659, 0.3974]], "relaxed_in": "r²SCAN", "starting_structure": "a measured one from the Crystallography Open Database"}, "ground_state": {"method": "r²SCAN", "program": "our DFT code", "energy_above_hull_meV_per_atom": 8, "magnetic_order": "none"}, "notes_on_the_results": {"notes": ["Charges from +2 to −1 were calculated, in a supercell of 60 atoms whose images lie 11.5 Å apart. There, at one mean-value k-point, away from Γ, VASP relaxed 14 defect structures with PBEsol, and then, with r²SCAN, the best at each charge that the defect held. A relaxation stops, often at its first step in the second functional, once it is predicted to gain under 4 meV more in the first or 8 meV in the second, and that gain is counted. One that runs out of steps may have up to 50 meV left. The size correction (after Kumagai and Oba) uses a static permittivity taken as 15.2 to 19.0 by axis. In our DFT code's perturbation theory with r²SCAN a polar vibration is too near zero in frequency to fix the permittivity, and that vibration is taken as real and very soft.", "The defect's levels aren't settled, since at a charge of +1, 0 and −1 a run didn't finish or didn't settle.", "The study goes on without counting those runs of the defect, so none of the numbers below is settled. That leaves no calculated state at a charge of 0 and −1, though one there may be stable. It may lie far lower, so any formation energy below may be far too high, and any charge beyond those that were calculated is a guess. As the Fermi level rises through the gap, the defect's charge goes from +1 to 0. (+1/0) isn't settled: at a charge of 0, a state that holds its electron may be missing. It isn't known whether the defect can turn negative.", "At a charge of +1, it has 4 S at 2.63 to 2.67 Å, where Ag had 3 S at 2.48 to 2.54 Å, and lies 0.5 Å off the site.", "Formation energy, not settled: 1.26 eV with the Fermi level in mid-gap (0.48 eV at the valence-band top and 2.03 eV or less at the conduction-band bottom), under the conditions of growth that favour the defect most, with chemical potentials, counted from the elements at 0 K, of −4.75 eV for Yb and 0.00 eV for Ag, in equilibrium with elemental Ag, solid Ag₂S from the Materials Project and solid YbAgS₂. These energies put the crystal 8 meV per atom above its competing phases of other formulas, which is within the functional's error, so it is taken as level with them, which narrows the chemical potentials' range or fixes them.", "At a charge of +2, +1, 0 and −1 at least one starting structure didn't settle, or rearranged the whole cell, and is left out. It didn't settle on every site, so a lower one may have been missed. Where Yb has a partly filled d or f shell, its levels are less sure, since r²SCAN misplaces such a shell. Spin–orbit coupling is left out, though it is strong in the f shell of Yb. Not every starting structure settled in the search for a distortion that traps an electron at a charge of +1, so a lower state at a charge of 0 may have been missed.", "These further numbers aren't settled. With a calculated band mass of 0.27 free-electron masses, a hydrogen-like model would bind the electron at a charge of 0 by roughly 0.013 eV."]}, "run_times": {"this_property": ["Our DFT code, r²SCAN single point (20 atoms, 36 k-points): 21 s on 4 vCPUs (AMD EPYC).", "Our DFT code, HSE06 single point with band energies (20 atoms, 45 k-points, bands at 1 k-point): 5.5 min on 16 vCPUs (AMD EPYC).", "Our DFT code, r²SCAN single point with band energies (20 atoms, 48 k-points, bands at 4 k-points): 32 s on 4 vCPUs (AMD EPYC).", "Our DFT code, r²SCAN DFPT Γ-point phonons, permittivity and Born charges with their ground state (20 atoms, 60 k-points, further k-points of its own for the field's response): 5.0 min on 16 vCPUs (AMD EPYC).", "Our DFT code, r²SCAN DFPT Γ-point phonons with their ground state (20 atoms, 240 k-points): 7.7 min on 16 vCPUs (AMD EPYC).", "pydefect, finite-size charge corrections, 3 runs: 2 to 3 s each on 4 vCPUs, summing to 7 s.", "Its runs, timed or not, include those on the perfect crystal, and any on an element, but not those behind its hull of competing phases."]}}